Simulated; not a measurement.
{"formula": "CaAl3Ge", "space_group": "I4mm", "property": "optical response and colour of a metal", "method": {"name": "r²SCAN", "program": "dft", "known_error": "In our tests on 21 metals, its reflectance near 633 nm missed the measured one by 4 percentage points in the median, but by 19 to 28 in copper, TiN and AuAl₂, and in an earlier test by 38 in VN."}, "notes": ["The spectrum is that of independent particles, without local fields or spin–orbit coupling. The free electrons' damping isn't calculated, but taken as 0.1 eV. The transitions between bands are smeared by 0.1 eV, and their lifetimes, which would smooth peaks and dips, are left out.", "A reflectance is a flat surface's at normal incidence, and the colour is that of its mirror reflection in daylight. They and ε are means over polarisations. The film is free-standing and has that mean ε, and the sunlight is AM1.5G. The sphere is far smaller than the wavelength, and a value for a range is a mean over photon energy. The dip is the lowest clear local minimum from 390 to 750 nm, and its place is only rough.", "The lowest plasmon is taken as the first energy at which ε₁ rises through zero with an ε₂ under 2, or under 5 if that zero is sharp. The strongest peak of energy loss can lie far higher. Over 8 eV ε₁ often grazes zero, so the plasmon can be many eV wide, and another zero could have counted. Its energy hasn't been tested against measurement."], "structure": {"cell": {"a": 4.309, "c": 11.012}, "sites": [["Ca", "2a", 0, 0, 0], ["Al", "2a", 0, 0, 0.38], ["Al", "4b", 0, 0.5, 0.2477], ["Ge", "2a", 0, 0, 0.6096]], "relaxed_in": "r²SCAN", "starting_structure": "a calculated one from the Alexandria database"}, "values": {"unscreened_plasma_energy_of_free_electrons_eV": 5.44, "least_unscreened_plasma_energy_over_polarisations_eV": 4.48, "polarisation_of_plasmon_and_onset": "across c", "lowest_plasmon_eV": 14.0, "interband_onset_eV": null, "reflectance_percent": {"450 nm": 55, "550 nm": 57, "633 nm": 54, "650 nm": 54}, "permittivity_at_633_nm": {"ε1": 4.1, "ε2": 24}, "dip_in_reflectance": {"wavelength_nm": 690, "reflectance_percent": 53}, "interband_ε2": {"0.5 eV": 29, "0.75 eV": 23, "1 eV": 25, "1.25 eV": 26, "1.5 eV": 25, "2 eV": 24, "3 eV": 21, "5 eV": 5.4}, "colour_CIELAB": {"L*": 80, "a*": -3, "b*": 1, "C*": 3}, "sunlight_absorbed_by_an_opaque_piece_percent": 40, "daylight_through_a_10_nm_film_percent": 17, "width_of_hyperbolic_range_eV": 0.0, "absorption_of_a_small_sphere_in_water_um2_per_um3": {"400 to 700 nm": 11, "700 to 1350 nm": 5.3}, "mean_interband_ε2_from_800_to_2500_nm": 25}, "ground_state": {"method": "r²SCAN", "program": "dft", "energy_above_hull_meV_per_atom": 90, "magnetic_order": "none"}, "notes_on_the_results": {"notes": ["The free electrons' plasma energy is 5.44 eV (5.9 across c and 4.5 along c). The plasmon is given for light polarised across c, where the crystal conducts best. That polarisation's ε₁ first rises through zero at 1.70 eV, but with an ε₂ of 20 that is too damped to count as a plasmon. The lowest zero that is sharp, or has little loss, is the plasmon at 14.00 eV.", "Up to 8 eV, the mean ε₂ of the transitions between bands has local peaks of 28 at 1.4 eV, 26 at 2.2 eV and 24 at 3.2 eV. For light polarised across c, the ε₂ of the transitions between bands is already over 1 at 0.3 eV, the lowest energy that is looked at, so no onset is given. A clear window, in which it stays under 1 just above the plasmon, is looked for only where the plasmon lies under 5 eV.", "The absorption of a small sphere of it in water has no strong, clear peak between 0.5 and 5 eV, but rises to 65 μm² per μm³ by 5 eV. The sphere's plasmon needs ε₁ near −3.5 and a small ε₂.", "From 0.75 eV to 1.70 eV, ε₁ is negative for one polarisation and positive for another, and that is the widest of several such stretches. But to count as hyperbolic it has to be larger in size than ε₂ in both, and no such range is 0.05 eV wide. Within that stretch it comes nearest at 1.04 eV, where ε is −18 + 27i across c and 16 + 24i along c.", "The remaining notes are on the crystal's structure and ground state.", "The crystal's relaxation began in space group Cm with 5 atoms in the primitive cell, and ended within 0.03 Å of the higher symmetry of space group I4mm."]}, "run_times": {"this_property": ["r²SCAN single point with independent-particle optics (5 atoms, 576 k-points, 54 bands, k·p interpolation between the k-points): 73 s on 4 vCPUs (AMD EPYC)."]}}